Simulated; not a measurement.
{"formula": "C5H9N2O8Tb", "space_group": "C222_1", "property": "piezoelectric response", "method": {"name": "r²SCAN+rVV10, from the Berry phases and stresses of strained cells, the Born charges and the vibrations at Γ, at 0 K, with the response to a field in r²SCAN", "program": "our DFT code", "known_error": "In our tests of r²SCAN on three crystals like wurtzite, d₃₃ was 2 to 20% from the measured one, and a soft crystal's coefficients, or those whose electrons' and atoms' parts largely cancel, can be much further off; none of those tests used our PAW files with 4f in the core."}, "notes": ["The coefficients are the independent ones of one domain, in Voigt's notation, with x along a and y in the plane of a and b. e is for a held strain, and d for a free crystal. Both change sign in the inverted crystal.", "The remaining notes are on the crystal's structure and ground state.", "Tb is calculated as trivalent, with its 4f electrons held in the core, so their moment and levels are left out. Its PAW file is pslibrary's, regenerated with an added f projector that was set by agreement with VASP.", "Tb's filled 4f level can really lie above the anions' bands, and narrow the gap greatly.", "The gap in r²SCAN+rVV10 is usually too narrow, unless a real 4f level lies inside it."], "caution": "Some of these results are doubtful; see the notes after them.", "structure": {"cell": {"a": 6.628, "b": 18.475, "c": 8.387}, "sites": [["N", "8c", 0.1399, 0.0603, 0.3333], ["H", "4a", 0.2571, 0, 0], ["H", "4b", 0, 0.1521, 0.25], ["H", "4b", 0, 0.8137, 0.25], ["H", "8c", 0.1583, 0.0055, 0.3276], ["H", "8c", 0.1915, 0.2104, 0.0482], ["H", "8c", 0.2365, 0.091, 0.3996], ["Tb", "4b", 0, 0.3568, 0.25], ["C", "4a", 0.4237, 0, 0], ["C", "4b", 0, 0.0932, 0.25], ["C", "4b", 0, 0.8733, 0.25], ["C", "8c", 0.2282, 0.2567, 0.97], ["O", "8c", 0.0142, 0.4495, 0.0692], ["O", "8c", 0.1649, 0.095, 0.7742], ["O", "8c", 0.1751, 0.3185, 0.0158], ["O", "8c", 0.1796, 0.2557, 0.3423]], "relaxed_in": "r²SCAN+rVV10", "starting_structure": "a measured one from the Crystallography Open Database"}, "values": {"largest_longitudinal_e_C_per_m2": null, "largest_longitudinal_d_pC_per_N": null, "largest_shear_d_pC_per_N": null, "size_of_hydrostatic_d_pC_per_N": null, "largest_longitudinal_g_mV_m_per_N": null, "largest_thickness_coupling_k2_percent": null, "largest_shear_thickness_coupling_k2_percent": null, "largest_clamped_film_e31f_C_per_m2": null, "largest_harvesting_figure_GPa": null, "e_C_per_m2": null, "d_pC_per_N": null}, "ground_state": {"method": "r²SCAN+rVV10", "program": "our DFT code", "energy_above_hull_meV_per_atom": 127, "magnetic_order_without_4f_moments": "none"}, "notes_on_the_results": {"notes": ["No reliable coefficients were found. With the atoms free, the lowest eigenvalue of the elastic constants, which counts a shear's constant twice, is −47.8 GPa. That rests on the vibration at 27 cm⁻¹, a small error in which would change it greatly, so the calculation can't tell whether the crystal is mechanically stable. The lowest eigenvalue belongs to the strain ε₄, with x along a and y in the plane of a and b. What the strained cells gave in r²SCAN+rVV10 follows. Those numbers are for a cell that is held in this shape, and don't count as results. Elastic constants, with the atoms free and no field: C₁₁ = 71.1, C₁₂ = 33.7, C₁₃ = 30.0, C₂₂ = 90.5, C₂₃ = 48.4, C₃₃ = 44.9, C₄₄ = −23.9, C₅₅ = 18.3 and C₆₆ = 9.2 GPa. Piezoelectric stress coefficients, with x along a and y in the plane of a and b: e₁₄ = 0.19, e₂₅ = −0.03 and e₃₆ = −0.01 C/m².", "The lowest vibration at Γ, at 27 cm⁻¹, is too near zero to tell whether the crystal would distort."]}, "run_times": {"this_property": ["Our DFT code, r²SCAN+rVV10 finite-difference Γ-point phonons with their ground state (50 atoms, 24 k-points): 2.2 h on 16 vCPUs (Intel Xeon).", "Our DFT code, r²SCAN DFPT permittivity and Born charges with their ground state (50 atoms, 24 k-points): 4.5 min on 16 vCPUs (Intel Xeon).", "Our DFT code, r²SCAN+rVV10 single point with Berry-phase polarisation, 7 runs (50 atoms, 48 k-points): 11 to 30 s each on 16 vCPUs, summing to 2.0 min.", "Together these used 37 vCPU-hours."]}}